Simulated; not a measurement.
{"formula": "Tm2V2O7", "space_group": "Fd-3m", "property": "a calculation that gave no result", "of": {"calculation": "a slab", "settings": {"faces": 3, "most_electrons": 3000, "hybrid_electrons": 1200, "states": true, "thickness": 12, "hybrid": true}, "face": "(3 3 1)", "cut": "2 of 2"}, "method": {"name": "a slab, for the crystal as relaxed in r²SCAN+U (U = 1 eV on V)", "program": "our DFT code"}, "notes": ["The remaining notes are on the crystal's structure and ground state.", "Tm is calculated as trivalent, with its 4f electrons held in the core, so their moment and levels are left out. Its PAW file is pslibrary's, regenerated with an added f projector that was set by agreement with VASP.", "Tm's empty 4f level may really lie below the conduction band, and narrow the gap.", "r²SCAN+U can choose the wrong magnetic order, or give one to a crystal that really has none.", "A U can give moments to a compound with one d electron that really has none, as it does the metal SrVO₃, and VO₂, whose ions really pair."], "caution": "Some of these results are doubtful; see the notes after them.", "structure": {"origin_choice": 2, "cell": {"a": 9.903}, "sites": [["Tm", "16c", 0, 0, 0], ["V", "16d", 0.5, 0.5, 0.5], ["O", "8a", 0.125, 0.125, 0.125], ["O", "48f", 0.4176, 0.125, 0.125]], "relaxed_in": "r²SCAN+U (U = 1 eV on V)", "starting_structure": "a calculated one from the Materials Project"}, "ground_state": {"method": "r²SCAN+U", "program": "our DFT code", "energy_above_hull_meV_per_atom": 33, "magnetic_order_without_4f_moments": "ferromagnetic"}, "notes_on_the_results": {"notes": ["Those differ slightly, which adds to the error of any difference between the runs, and can by itself fail a check.", "The slab of (3 3 1) gave no values. A run needed more time or memory than it was given.", "The remaining notes are on the crystal's structure and ground state.", "Learned potentials relaxed some other structures of this formula and put them higher, and DFT didn't calculate them, so one may still be lower."]}, "run_times": {"this_calculation": ["The learned potential PET-OMat, first guess at the structure, which DFT may not use (22 atoms): 6 s on 4 vCPUs (AMD EPYC).", "The learned potential PET-OMat, screening and relaxations of candidate slabs, 6 runs: from 10 s (at most 96 atoms) to 14 min (at most 200 atoms, 4 faces) on 16 vCPUs, summing to 25 min.", "Our DFT code, r²SCAN+U single point, 12 runs (spin-polarised): from 71 s (44 atoms, 72 k-points) to 22 min (176 atoms, 8 k-points, cell with vacuum) on 16 vCPUs, summing to 1.9 h.", "Our DFT code, r²SCAN+U single point, 3 runs (spin-polarised, cell with vacuum): from 34 min (132 atoms, 40 k-points) to 92 min (176 atoms, 32 k-points) on 32 vCPUs, summing to 2.8 h.", "Our DFT code, r²SCAN+U single point, 3 runs (22 atoms, spin-polarised): from 48 s (120 k-points) to 84 s (144 k-points) on 4 vCPUs, summing to 3.1 min.", "Our DFT code, r²SCAN+U single point, with its SCF unconverged, 2 runs (110 atoms, spin-polarised, cell with vacuum): 29 min (12 k-points) and 89 min (48 k-points) on 32 vCPUs (AMD EPYC).", "Our DFT code, r²SCAN+U single point, out of memory (110 atoms, 12 k-points, spin-polarised, cell with vacuum): 10 s on 16 vCPUs (AMD EPYC).", "Our DFT code, r²SCAN+U single point, out of memory, 2 runs (spin-polarised, cell with vacuum): 37 s (110 atoms, 48 k-points) and 2.0 min (176 atoms, 32 k-points) on 32 vCPUs (Intel Xeon).", "Our DFT code, r²SCAN+U single point, 2 runs (110 atoms, spin-polarised, cell with vacuum): 23 min (12 k-points) and 1.7 h (48 k-points) on 32 vCPUs (Intel Xeon).", "Our DFT code, r²SCAN+U relaxation in a fixed cell, 7 runs (spin-polarised): from 64 s (22 atoms, 120 k-points, 6 steps) to 29 min (110 atoms, 24 k-points, cell with vacuum, 6 steps) on 16 vCPUs, summing to 1.7 h.", "Our DFT code, r²SCAN+U single point with band energies, 2 runs (22 atoms, bands at 1 k-point, spin-polarised): 10 s (3×3×3 k-mesh) and 14 s (4×4×4 k-mesh) on 4 vCPUs (AMD EPYC).", "Our DFT code, HSE06 single point with band energies (22 atoms, 3×3×3 k-mesh, bands at 2 k-points, spin-polarised): 95 s on 16 vCPUs (AMD EPYC).", "Together these used 287 vCPU-hours."]}}